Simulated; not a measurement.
{"formula": "KCa2BiCl8", "space_group": "P2/m", "property": "relaxed structure and formation energy", "method": {"name": "r²SCAN+rVV10", "program": "dft"}, "notes": ["A learned potential took the relaxation's first steps, and DFT finished it. No distortion of lower symmetry was looked for, except any that an order of spins or orbitals brings, so the crystal may be unstable against one.", "The values with spin–orbit coupling rest on a further run, with no atom moved. All the others leave it out. In our tests on four compounds of Pb, formation energies lay 0.12 eV per atom below measured enthalpies on average without the coupling, and 0.03 below with it.", "The hull is built from a list of measured and predicted phases of these elements, in the same method. Most of those were relaxed by a learned potential and then loosely by DFT, which in a few left the potential's cell as it was.", "Without spin–orbit coupling, which lowers free atoms of Tl, Pb, Bi and Po, the cohesive energy is too high.", "A label such as Cl1 counts that element's sites, in the structure's order.", "The formation energy is relative to bcc K, fcc Ca, rhombohedral Bi and Cl₂ molecules.", "Our list of phases has no other structure of this formula, so none was compared.", "Without spin–orbit coupling, the gap in r²SCAN+rVV10 of a compound of Pb, Bi or Po can be far wider than the real one, as it is in PbTe and Bi₂Te₃.", "With spin–orbit coupling a gap in r²SCAN+rVV10 is usually too narrow, so it needn't be nearer the real one than the gap without."], "values": {"formation_energy_eV_per_atom": -2.169, "energy_above_hull_meV_per_atom": 52, "cohesive_energy_eV_per_atom": 3.7, "band_gap_eV": 4.02, "gap_is_direct": true, "least_direct_gap_eV": 4.02, "density_g_per_cm3": 2.9, "volume_Å3_per_atom": 29.23, "magnetic_order": "none", "formation_energy_with_spin_orbit_eV_per_atom": -2.131, "band_gap_with_spin_orbit_eV": 3.12, "least_direct_gap_with_spin_orbit_eV": 3.14, "dimensions_of_bonding": 3, "is_polar": false, "nearest_neighbours_Å": {"Ca–Cl": 2.69, "Bi–Cl": 2.7, "K–Cl": 2.95}, "neighbours": {"K": "6 Cl (2 at 2.95 and 4 at 3.02 Å) [KCl₆ octahedron, angles 78 to 102°]", "Ca": "6 Cl (2 at 2.69, 2 at 2.73 and 2 at 2.85 Å) [CaCl₆ octahedron, angles 78 to 101°]", "Bi": "6 Cl (4 at 2.70 and 2 at 2.78 Å) [BiCl₆ octahedron]", "Cl1": "2 Ca at 2.69 Å and 1 K at 2.95 Å", "Cl2": "1 Bi at 2.78 Å and 2 Ca at 2.85 Å", "Cl3": "1 Bi at 2.70 Å, 1 Ca at 2.73 Å and 1 K at 3.02 Å"}, "lowest_mixture_of_other_formulas": [{"formula": "CaCl2", "space_group": "Pbca", "share_of_atoms": 0.5, "formation_energy_eV_per_atom": -2.808, "structure_is_by_analogy": true}, {"formula": "K2BiCl5", "space_group": "Pnma", "share_of_atoms": 0.333, "formation_energy_eV_per_atom": -1.835, "structure_is_from": "Alexandria"}, {"formula": "BiCl3", "space_group": "Cmc2_1", "share_of_atoms": 0.167, "formation_energy_eV_per_atom": -1.23, "structure_is_from": "our own calculations"}], "energy_above_that_mixture_meV_per_atom": 52}, "structure": {"cell": {"a": 6.286, "b": 8.515, "c": 6.554, "beta": 90.15}, "sites": [["K", "1a", 0, 0, 0], ["Ca", "2l", 0.5, 0.2444, 0.5], ["Bi", "1b", 0, 0.5, 0], ["Cl", "2m", 0.2673, 0, 0.6308], ["Cl", "2n", 0.2564, 0.5, 0.6554], ["Cl", "4o", 0.2544, 0.2753, 0.1577]], "relaxed_in": "r²SCAN+rVV10", "before_relaxation": {"source": "a calculated one from the Alexandria database", "space_group": "P2/m", "cell": {"a": 6.436, "b": 8.677, "c": 6.691, "beta": 90.26}, "sites": [["K", "1a", 0, 0, 0], ["Ca", "2l", 0.5, 0.2436, 0.5], ["Bi", "1b", 0, 0.5, 0], ["Cl", "2m", 0.2816, 0, 0.6413], ["Cl", "2n", 0.2687, 0.5, 0.6703], ["Cl", "4o", 0.2395, 0.2775, 0.1709]]}}, "notes_on_the_results": {"notes": ["Through its 6 Cl, Ca shares edges with 2 Ca, and corners with 4 Bi. Through its 6 Cl, Bi shares corners with 8 Ca. That count leaves out K.", "The CaCl₂ in the mixture lies 10 meV per atom below a measured form, which is in space group Pnnm (COD 1011280).", "No moments survive from a start with parallel spins.", "The band gap is direct, at the zone-boundary point k = (0.5, 0.5, 0). Here k is in the reciprocal axes of the conventional cell."], "on_the_method": {"known_error": "On compounds with a large volume per atom in our tests, it missed measured formation enthalpies by 0.06 eV per atom and volumes by 1.7% on average. Its competing phases and elements may have used any of our builds. Put on one zero, their energies agreed within 0.13 meV per atom in nine of ten, but about one magnetic run in fifty ended in another state."}}, "run_times": {"relaxation_and_ground_state": ["The learned potential PET-MAD, first guess at the structure, which DFT may not use (12 atoms): 12 s on 4 vCPUs (Intel Xeon).", "r²SCAN+rVV10 single point, 2 runs (12 atoms): 11 s (24 k-points) and 23 s (36 k-points, spin-polarised) on 4 vCPUs (Intel Xeon).", "r²SCAN+rVV10 single point (12 atoms, 108 k-points): 10 s on 16 vCPUs (Intel Xeon).", "r²SCAN+rVV10 relaxation (12 atoms, 36 k-points, 5 steps): 9 s on 16 vCPUs (Intel Xeon).", "r²SCAN+rVV10 single point with band energies, 2 runs (12 atoms, 36 k-points): 6 s (bands at 45 k-points) and 13 s (bands at 88 k-points) on 16 vCPUs (Intel Xeon).", "r²SCAN+rVV10+SOC single point with band energies, 2 runs (12 atoms, 24 k-points): 11 s (with a search for the band edges over many further k-points) and 15 s (bands at 13 k-points) on 16 vCPUs (Intel Xeon).", "Together these used 20 vCPU-minutes."]}}